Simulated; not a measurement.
{"formula": "Ca2Al2O5", "space_group": "Fmmm", "property": "point defect", "of": {"defect": "O vacancy", "site": ["O", "8f", 0.25, 0.25, 0.25]}, "method": {"name": "HSE06 supercell at one k-point, with the atoms held where r²SCAN left them after a search in PBEsol, and corrected for its size", "program": "VASP 6.6.1, with our DFT code for the band gap and the permittivities, and pydefect 0.10.1 for the correction", "known_error": "Seven anion vacancies' levels were 0.5 eV from measured ones on average."}, "notes": ["The remaining notes are on the crystal's structure and ground state.", "The crystal lies 28 meV per atom above another structure of this formula, a measured one (COD 9002389) in space group Ima2.", "The gap in r²SCAN is typically 20 to 30% too narrow, by our tests."], "caution": "Some of these results are doubtful; see the notes after them.", "structure": {"cell": {"a": 7.439, "b": 7.616, "c": 14.447}, "sites": [["Ca", "16m", 0, 0.227, 0.1437], ["Al", "8d", 0.25, 0, 0.25], ["Al", "8g", 0.3232, 0, 0], ["O", "8f", 0.25, 0.25, 0.25], ["O", "8h", 0, 0.3356, 0], ["O", "8i", 0, 0, 0.2619], ["O", "16n", 0.2185, 0, 0.1082]], "relaxed_in": "r²SCAN", "starting_structure": "a calculated one from the Alexandria database"}, "values": {"host_band_gap_eV": 5.16, "stable_charges": [2, 1, 0], "further_charges_may_be_stable": true, "transition_levels": [{"charges": "+2/+1", "above_valence_band_eV": 3.01, "below_conduction_band_eV": 2.15}, {"charges": "+1/0", "above_valence_band_eV": 3.73, "below_conduction_band_eV": 1.43}]}, "ground_state": {"method": "r²SCAN", "program": "our DFT code", "energy_above_hull_meV_per_atom": 28, "magnetic_order": "none"}, "notes_on_the_results": {"notes": ["Charges from +2 to 0 were calculated, in a supercell of 90 atoms whose images lie 11.0 Å apart. There, at one mean-value k-point, away from Γ, VASP relaxed nine defect structures with PBEsol, and then, with r²SCAN, the best at each charge that the defect held. A relaxation stops, often at its first step in the second functional, once it is predicted to gain under 4 meV more in the first or 8 meV in the second, and that gain is counted. One that runs out of steps may have up to 50 meV left. The size correction (after Kumagai and Oba) uses a static permittivity of 9.8 to 11.7 by axis. Of three sites it is on the one that is lowest at a charge of +2, by 0.08 and 1.59 eV in PBEsol. Its other charges were started only there, and on another site its levels may differ. Of the four sites that O has, only three were calculated.", "VASP then ran HSE06 on three of the defect's structures and on the perfect cell, with the atoms held. Those are the states that were stable in r²SCAN or might become so, and the hybrid hasn't tested any other charge. The valence-band top is the perfect cell's highest level, moved by r²SCAN's step from its k-point to the true top, and the gap of 5.2 eV is HSE06's by our DFT code.", "As the Fermi level rises through the gap, the defect's charge goes from +2 to +1, then 0. (+2/+1) lies 3.01 eV above the valence-band top and 2.15 eV below the conduction-band bottom. (+1/0) lies 3.73 eV above the valence-band top and 1.43 eV below the conduction-band bottom. No negative state was found to be stable in the gap.", "Counting from the valence-band top, the study from r²SCAN's energies, in the same gap, has (+2/+1) at 2.94 eV; (+1/0) at 3.77 eV.", "At a charge of +2, its 2 nearest Al (at first 1.90 Å away) move about 0.2 Å outwards. At a charge of +1, with one unpaired electron, its 2 nearest Al (at first 1.90 Å away) move about 0.15 Å outwards. At a charge of 0, its 2 nearest Al (at first 1.90 Å away) move by under 0.05 Å on average.", "No run was made at a negative charge, since the search stops where PBEsol shows no level of the defect's own for more electrons, so such a state isn't ruled out.", "HSE06 often makes so wide a gap too narrow, by a few tenths of an eV or, in the widest, by over 2 eV, so levels may lie further from one edge or both than is given, and one just inside the true gap may be missed."]}, "run_times": {"this_property": ["Our DFT code, r²SCAN single point (18 atoms, 45 k-points): 8 s on 4 vCPUs (AMD EPYC).", "Our DFT code, HSE06 single point (18 atoms, 32 k-points): 25 s on 16 vCPUs (AMD EPYC).", "Our DFT code, r²SCAN single point with band energies (18 atoms, 96 k-points, bands at 4 k-points): 15 s on 4 vCPUs (AMD EPYC).", "Our DFT code, r²SCAN DFPT Γ-point phonons, permittivity and Born charges with their ground state (18 atoms, 45 k-points, further k-points of its own for the field's response): 24 s on 16 vCPUs (AMD EPYC).", "pydefect, finite-size charge corrections, 10 runs: 2 to 3 s each on 4 vCPUs, summing to 21 s.", "Its runs, timed or not, include those on the perfect crystal, and the semilocal search for the defect's structures."]}}